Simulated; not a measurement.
{"formula": "Na3Bi2UTe6", "space_group": "C2/m", "property": "orbital make-up of the electronic states", "method": {"name": "r²SCAN+rVV10, with Löwdin's projections of the states", "program": "our DFT code", "known_error": "In our tests on 61 crystals, our DFT code and VASP agreed within 0.05 eV on a centre and 1 point on a share nine times in ten, but another choice of orbitals often changes a share by 10 to 60% of itself, and typically moves a centre by 0.1 eV, or by 0.3 for an early metal's d and 0.7 for a metal's p."}, "notes": ["Our DFT code projects the states on free atoms' orbitals, made orthogonal by Löwdin's method, and our own script averages over energy, so counts and shares are approximate.", "A shell's centre is the mean energy of the middle 80% of its filled states, over all its element's atoms, and its marks are the means around their 10% and 90% points. Its count includes its share of the bonds, so a formally empty shell has one too.", "In reality the 5f states of U are much changed by spin–orbit coupling and by correlation, which are left out, so their figures are only a rough guide.", "The shares of the highest filled and the lowest empty state are means over any states that are degenerate with them. Those within 0.3 eV can differ, since a flatter band nearby can outweigh that state.", "The rest of the states lies in shells that aren't named, such as most elements' outer s, or in no orbital, as between the atoms. Most metals' empty p shells aren't projected on, so their neighbours' counts and shares take in part of that weight.", "The d shell of U is wide enough to take in part of the neighbours' states, so its weight in the filled states can be too high.", "These states are calculated without spin–orbit coupling, which would split Bi 6p and Te 5p, and could mix or swap the make-up of the band edges.", "The remaining notes are on the crystal's structure and ground state.", "A partly filled 5f shell has several states in r²SCAN, and a calculation can end in one that is up to 0.1 eV per atom above the lowest, with another gap and another ranking of the magnetic orders.", "The ground state's moments on uranium are the spins alone, without the orbital moments that spin–orbit coupling brings. The real moments on uranium, and their order, may be quite different, or they may vanish.", "The ground state's band edges weren't searched for again with spin–orbit coupling, so its gap with that may be too wide. The ground state's two gaps alone don't show whether spin–orbit coupling has inverted the bands.", "With moments on an open 5f shell, the gap in r²SCAN+rVV10 was typically one to two thirds of HSE06's in our tests, both without spin–orbit coupling, which may narrow them.", "With spin–orbit coupling a gap in r²SCAN+rVV10 is usually too narrow, unless the bands are inverted, so it needn't be nearer the real one than the gap without.", "r²SCAN+rVV10 can choose the wrong magnetic order, or give one to a crystal that really has none."], "structure": {"cell": {"a": 7.788, "b": 13.492, "c": 7.884, "beta": 109.2}, "sites": [["Na", "2a", 0, 0, 0], ["Na", "4g", 0, 0.3306, 0], ["Bi", "4h", 0, 0.1665, 0.5], ["U", "2d", 0, 0.5, 0.5], ["Te", "4i", 0.2442, 0, 0.7426], ["Te", "8j", 0.2483, 0.3316, 0.7404]], "relaxed_in": "r²SCAN+rVV10", "starting_structure": "a calculated one from the Alexandria database"}, "values": {"filled_shells": {"Bi 6s": {"electrons_per_atom": 2.0, "centre_eV": -11.5, "lower_mark_eV": -13.3, "upper_mark_eV": -5.1}, "Bi 6p": {"electrons_per_atom": 2.5, "centre_eV": null, "lower_mark_eV": null, "upper_mark_eV": -2.9}, "U 6d": {"electrons_per_atom": 2.0, "centre_eV": null, "lower_mark_eV": null, "upper_mark_eV": -1.9}, "U 5f": {"electrons_per_atom": 3.2, "centre_eV": -0.15, "lower_mark_eV": -1.4, "upper_mark_eV": 0.0}, "Te 5s": {"electrons_per_atom": 1.8, "centre_eV": -11.23, "lower_mark_eV": -12.4, "upper_mark_eV": -9.4}, "Te 5p": {"electrons_per_atom": 4.7, "centre_eV": -2.76, "lower_mark_eV": -4.5, "upper_mark_eV": -1.7}}, "shares_within_0.3_eV_of_the_valence_band_top_percent": {"U 5f": 93, "Te 5p": 4, "Bi 6p": 2, "the rest": 1}, "shares_within_0.3_eV_of_the_conduction_band_bottom_percent": {"Bi 6p": 50, "Te 5p": 19, "U 5f": 7, "U 6d": 7, "Te 5s": 5, "the rest": 13}, "shares_of_the_highest_filled_state_percent": {"U 5f": 91, "Te 5p": 8, "the rest": 1}, "shares_of_the_lowest_empty_state_percent": {"Bi 6p": 49, "Te 5p": 21, "U 5f": 10, "Te 5s": 8, "U 6d": 1, "the rest": 11}}, "ground_state": {"method": "r²SCAN+rVV10", "program": "our DFT code", "energy_above_hull_meV_per_atom": 8, "magnetic_order": "antiferromagnetic"}, "notes_on_the_results": {"notes": ["Part of Bi 6p lies far down, among the s bands, which pull its lower mark down to −9.6 eV, and can pull its centre too, which comes out at −4.48 eV, so neither is given as a value.", "Part of U 6d lies far down, among the s bands, which pull its lower mark down to −11.4 eV, and can pull its centre too, which comes out at −4.00 eV, so neither is given as a value.", "Energies are from the valence-band top, and states are counted down to −12 eV, or −17 for Bi 6s, Bi 6p, U 6d, Te 5s and Te 5p. A shell may have gaps between its marks, so its centre is a mean and needn't be a level. Weight in a distant band can pull a mark far out, and the centre too."]}, "run_times": {"this_property": ["Our DFT code, r²SCAN+rVV10 single point with density of states (24 atoms, 48 k-points, 320-point k-mesh for the density of states, spin-polarised): 44 min on 16 vCPUs (Intel Xeon)."]}}